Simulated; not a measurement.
{"formula": "Te2SeO7", "space_group": "Pmn2_1", "property": "point defect", "of": {"defect": "O vacancy", "site": ["O", "4b", 0.1588, 0.431, 0.2363]}, "method": {"name": "HSE06 supercell at one k-point, with the atoms held where r²SCAN+rVV10 left them after a search in PBEsol, and corrected for its size", "program": "VASP 6.6.1, with our DFT code for the band gap and the permittivities, and pydefect 0.10.1 for the correction", "known_error": "Seven anion vacancies' levels were 0.5 eV from measured ones on average."}, "notes": ["Only the nearest neighbours are listed, so longer bonds may be left out.", "The remaining notes are on the crystal's structure and ground state.", "The gap in r²SCAN+rVV10 is typically 20 to 30% too narrow, by our tests."], "caution": "Some of these results are doubtful; see the notes after them.", "structure": {"cell": {"a": 8.577, "b": 7.371, "c": 4.768}, "sites": [["Te", "4b", 0.2062, 0.1709, 0], ["Se", "2a", 0, 0.4595, 0.4315], ["O", "2a", 0, 0.103, 0.1293], ["O", "2a", 0, 0.3027, 0.6792], ["O", "2a", 0, 0.6649, 0.5561], ["O", "4b", 0.1588, 0.431, 0.2363], ["O", "4b", 0.2147, 0.9165, 0.8469]], "relaxed_in": "r²SCAN+rVV10", "starting_structure": "a calculated one from the Open Quantum Materials Database"}, "values": {"host_band_gap_eV": 4.55, "stable_charges": null, "transition_levels": [{"charges": "+2/0", "above_valence_band_eV": null, "below_conduction_band_eV": null}]}, "ground_state": {"method": "r²SCAN+rVV10", "program": "our DFT code", "energy_above_hull_meV_per_atom": 37, "magnetic_order": "none"}, "notes_on_the_results": {"notes": ["Charges from +2 to 0 were calculated, in a supercell of 80 atoms whose images lie 11.3 Å apart. There, at one mean-value k-point, away from Γ, VASP relaxed eight defect structures with PBEsol, and then, with r²SCAN+rVV10, the best at each charge that the defect held. A relaxation stops, often at its first step in the second functional, once it is predicted to gain under 4 meV more in the first or 8 meV in the second, and that gain is counted. One that runs out of steps may have up to 50 meV left. The size correction (after Kumagai and Oba) uses a static permittivity of 12.2 to 15.3 by axis. Of two sites it is on the one that is lowest at a charge of +2, by 0.94 eV in PBEsol. Its other charges were started only there, and on another site its levels may differ. Of the five sites that O has, only three were calculated.", "VASP then ran HSE06 on two of the defect's structures and on the perfect cell, with the atoms held. Those are the states that were stable in r²SCAN or might become so, and the hybrid hasn't tested any other charge. The valence-band top is the perfect cell's highest level, moved by r²SCAN's step from its k-point to the true top, and the gap of 4.5 eV is HSE06's by our DFT code. These values leave out spin–orbit coupling, which narrows the ground state's gap by 0.04 eV.", "As the Fermi level rises through the gap, the defect's charge seems to go from +2 to 0. (+2/0) isn't settled: at a charge of +1, the search for a trapped electron found only one that has at most a quarter of its orbital on any one atom, and whose depth this method can't give. Such a carrier can still be a small polaron that one atom shares with its neighbours. By r²SCAN or r²SCAN+rVV10, with the self-interaction taken out, most that we examined had over two thirds of their orbital on seven atoms. Whatever that state's energy, the charges +2 and 0 cross 1.03 eV above the valence-band top and 3.52 eV below the conduction-band bottom. The charge of 0 may not be stable at all, since the state at a charge of +1 may lie lower. No negative state was found to be stable in the gap.", "Counting from the valence-band top, the study from r²SCAN+rVV10's energies, in the same gap, has (+2/0) unsettled at 1.04 eV. Not all of that study's levels are settled.", "At a charge of +2, one O atom nearby moves 1.2 Å, and then has 1 Se at 1.83 Å and 1 Te at 1.93 Å, while one other O atom moves 0.7 Å. At a charge of 0, its nearest Se (at first 1.66 Å away) moves about 0.2 Å inwards.", "At a charge of +2, HSE06 leaves a force of 1.1 eV/Å, net of any in the perfect cell, on an atom, so that state might gain up to some tenths of an eV by relaxing.", "It didn't settle on every site, so a lower one may have been missed. No run was made at a negative charge, since the search stops where PBEsol shows no level of the defect's own for more electrons, so such a state isn't ruled out.", "HSE06 often makes so wide a gap too narrow, by a few tenths of an eV or, in the widest, by over 2 eV, so levels may lie further from one edge or both than is given, and one just inside the true gap may be missed."]}, "run_times": {"this_property": ["Our DFT code, r²SCAN single point, 2 runs (20 atoms): 11 s (45 k-points) and 34 s (144 k-points) on 4 vCPUs (Intel Xeon).", "Our DFT code, r²SCAN single point with band energies, 2 runs (20 atoms, 45 k-points): 14 s (bands at 47 k-points) and 17 s (bands at 64 k-points) on 16 vCPUs (AMD EPYC).", "Our DFT code, r²SCAN single point with band energies, 2 runs (20 atoms): 16 s (72 k-points, bands at 4 k-points) and 23 s (45 k-points, bands at 10 k-points) on 4 vCPUs (AMD EPYC).", "Our DFT code, HSE06 single point with band energies (20 atoms, 24 k-points, bands at 4 k-points): 1.8 min on 16 vCPUs (AMD EPYC).", "Our DFT code, r²SCAN DFPT Γ-point phonons, permittivity and Born charges with their ground state (20 atoms, 45 k-points, further k-points of its own for the field's response): 56 s on 16 vCPUs (AMD EPYC).", "pydefect, finite-size charge corrections, 12 runs: 2 to 3 s each on 4 vCPUs (AMD EPYC), summing to 29 s.", "Its runs, timed or not, include those on the perfect crystal, and the semilocal search for the defect's structures."]}}